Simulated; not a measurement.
{"formula": "C7H5Br2O2Re", "space_group": "P2_1/m", "property": "phonon spectrum", "method": {"name": "harmonic phonons by finite displacements in r²SCAN+rVV10", "program": "The DFT code for the forces and phonopy 4.13 for the interpolation, with our own scripts for the force constants and sums", "known_error": "In our tests of r²SCAN on insulators without moments, the highest optical frequency at Γ, without any longitudinal shift, was typically 1.3% from the measured one (91 crystals) and the entropy at 298 K 1.2% (62), with nine in ten within about 6 and 4%, but one soft polar mode was 30% too low."}, "notes": ["The force constants are from frozen waves at 8 distinct wavevectors, on a superlattice that is at least 12 Å across.", "The LO–TO splitting is from Born charges and ε∞ found by perturbation theory with r²SCAN.", "The optical frequencies at Γ are without the shift of the longitudinal modes.", "The sums over the modes are given whether or not the crystal survives to each temperature, and leave out anharmonicity and thermal expansion.", "The low modes, which move whole molecules or free atoms against one another, weren't tested against measurement.", "An instability between the calculated wavevectors could be missed, as could a weak one to a uniform strain.", "The Debye temperature is that of a Debye spectrum with the same mean frequency, and can lie far from the usual one, which rests on the sound waves.", "The dispersion's lines are in the reciprocal axes of the conventional cell, and run from Γ up to the wave that doubles the primitive cell. A point with * is interpolated, which is least sure for the lowest branches, and can make a real mode imaginary. At ζ = 0 the longitudinal modes have their shift for that direction. Only the lowest and the highest modes are listed, and … stands for the rest.", "Wavevectors q are in the reciprocal axes of the conventional cell.", "The values leave out spin–orbit coupling."], "caution": "Some of these results are doubtful; see the notes after them.", "structure": {"cell": {"a": 6.211, "b": 12.187, "c": 6.371, "beta": 108.69}, "sites": [["Re", "2e", 0.0079, 0.25, 0.4667], ["H", "2e", 0.8354, 0.25, 0.8393], ["H", "4f", 0.261, 0.571, 0.4243], ["H", "4f", 0.4238, 0.6398, 0.8479], ["C", "2e", 0.77, 0.25, 0.6605], ["C", "4f", 0.2209, 0.1498, 0.6548], ["C", "4f", 0.2811, 0.6553, 0.4798], ["C", "4f", 0.3733, 0.6923, 0.7041], ["O", "4f", 0.3497, 0.0898, 0.7682], ["Br", "4f", 0.0833, 0.1113, 0.188]], "relaxed_in": "r²SCAN+rVV10", "starting_structure": "a measured one from the Crystallography Open Database"}, "values": {"has_imaginary_modes": null, "highest_frequency_cm-1": 3263, "optical_frequencies_at_gamma_cm-1": [20, 34, 45, 48, 52, 56, 63, 69, 72, 76, 81, 89, 92, 119, 120, 123, 124, 127, 128, 133, 133, 146, 149, 151, 154, 181, 186, 215, 216, 334, 334, 360, 364, 404, 405, 451, 452, 495, 500, 508, 508, 526, 526, 540, 540, 601, 602, 606, 607, 610, 612, 832, 834, 850, 850, 867, 868, 915, 917, 919, 920, 969, 970, 971, 971, 1014, 1015, 1033, 1034, 1075, 1075, 1086, 1087, 1129, 1130, 1283, 1284, 1373, 1374, 1374, 1375, 1434, 1435, 1458, 1458, 1971, 1987, 2036, 2040, 3200, 3202, 3202, 3204, 3220, 3220, 3252, 3252, 3262, 3262], "highest_longitudinal_frequency_at_gamma_cm-1": 3263, "frequencies_at_zone_boundary_cm-1": {"q = (1/2, 0, 0)": [12, 32, 44, 45, 51, 52, 55, 59, 61, 62, 69, 74, 76, 82, 90, 92, 113, 114, 119, 121, 123, 123, 127, 127, 141, 147, 152, 156, 181, 186, 216, 217, 333, 335, 360, 361, 403, 404, 451, 451, 496, 498, 509, 509, 526, 527, 544, 544, 600, 601, 606, 606, 612, 614, 832, 833, 850, 851, 868, 872, 916, 916, 918, 919, 969, 970, 970, 971, 1014, 1014, 1033, 1034, 1075, 1077, 1086, 1087, 1128, 1129, 1283, 1284, 1373, 1373, 1374, 1375, 1434, 1434, 1459, 1459, 1974, 1982, 2047, 2057, 3201, 3202, 3202, 3202, 3220, 3220, 3251, 3252, 3262, 3262], "q = (0, 1/2, 0)": [12, 12, 19, 19, 34, 34, 58, 58, 60, 60, 69, 69, 78, 78, 89, 89, 121, 121, 124, 124, 125, 125, 132, 132, 150, 150, 153, 153, 185, 185, 216, 216, 334, 334, 362, 362, 404, 404, 453, 453, 500, 500, 508, 508, 526, 526, 540, 540, 602, 602, 606, 606, 611, 611, 833, 833, 850, 850, 867, 867, 916, 916, 920, 920, 970, 970, 971, 971, 1015, 1015, 1033, 1033, 1075, 1075, 1087, 1087, 1130, 1130, 1284, 1284, 1373, 1373, 1375, 1375, 1435, 1435, 1458, 1458, 1990, 1990, 2038, 2038, 3201, 3201, 3205, 3205, 3220, 3220, 3252, 3252, 3262, 3262], "q = (0, 0, 1/2)": [19, 19, 29, 39, 42, 43, 46, 50, 57, 61, 64, 69, 75, 83, 86, 96, 111, 118, 120, 121, 122, 127, 130, 131, 145, 150, 156, 161, 180, 185, 215, 218, 333, 334, 360, 364, 402, 403, 453, 456, 496, 498, 509, 510, 526, 526, 543, 547, 602, 602, 606, 607, 612, 615, 832, 834, 850, 850, 868, 870, 915, 917, 917, 921, 970, 970, 971, 974, 1015, 1015, 1033, 1034, 1075, 1079, 1085, 1087, 1129, 1130, 1282, 1283, 1373, 1374, 1374, 1375, 1434, 1435, 1458, 1458, 1976, 1982, 2041, 2063, 3201, 3202, 3202, 3202, 3220, 3222, 3252, 3252, 3263, 3263], "q = (0, 1/2, 1/2)": [19, 19, 34, 34, 47, 47, 49, 49, 59, 59, 64, 64, 80, 80, 89, 89, 117, 117, 120, 120, 123, 123, 130, 130, 149, 149, 158, 158, 182, 182, 217, 217, 333, 333, 362, 362, 402, 402, 455, 455, 497, 497, 509, 509, 526, 526, 545, 545, 602, 602, 607, 607, 613, 613, 832, 832, 850, 850, 869, 869, 916, 916, 918, 918, 970, 970, 973, 973, 1015, 1015, 1033, 1033, 1077, 1077, 1086, 1086, 1130, 1130, 1283, 1283, 1373, 1373, 1375, 1375, 1435, 1435, 1458, 1458, 1980, 1980, 2052, 2052, 3201, 3201, 3203, 3203, 3221, 3221, 3252, 3252, 3263, 3263], "q = (1/2, 0, 1/2)": [19, 35, 42, 45, 45, 47, 52, 58, 60, 61, 62, 68, 69, 85, 93, 102, 112, 113, 119, 120, 122, 124, 130, 130, 140, 146, 150, 155, 180, 184, 216, 219, 333, 333, 361, 363, 405, 405, 454, 454, 498, 498, 510, 510, 526, 527, 546, 550, 600, 602, 606, 606, 613, 615, 832, 833, 849, 849, 869, 871, 914, 915, 917, 920, 969, 970, 972, 973, 1015, 1016, 1033, 1034, 1075, 1076, 1084, 1086, 1129, 1129, 1282, 1283, 1373, 1374, 1374, 1374, 1434, 1435, 1458, 1458, 1974, 1981, 2044, 2050, 3201, 3202, 3202, 3202, 3220, 3221, 3251, 3252, 3262, 3262], "q = (1/2, 1/2, 0)": [35, 35, 40, 40, 53, 53, 56, 56, 61, 61, 73, 73, 80, 80, 89, 89, 116, 116, 121, 121, 121, 121, 125, 125, 145, 145, 154, 154, 184, 184, 217, 217, 334, 334, 360, 360, 404, 404, 451, 451, 498, 498, 509, 509, 527, 527, 544, 544, 600, 600, 606, 606, 613, 613, 832, 832, 850, 850, 870, 870, 917, 917, 917, 917, 970, 970, 970, 970, 1014, 1014, 1033, 1033, 1076, 1076, 1086, 1086, 1129, 1129, 1284, 1284, 1373, 1373, 1375, 1375, 1434, 1434, 1459, 1459, 1978, 1978, 2052, 2052, 3201, 3201, 3202, 3202, 3220, 3220, 3252, 3252, 3262, 3262], "q = (1/2, 1/2, 1/2)": [36, 36, 39, 39, 51, 51, 55, 55, 58, 58, 61, 61, 80, 80, 96, 96, 114, 114, 120, 120, 121, 121, 128, 128, 144, 144, 153, 153, 182, 182, 217, 217, 333, 333, 362, 362, 405, 405, 455, 455, 498, 498, 510, 510, 526, 526, 548, 548, 601, 601, 606, 606, 614, 614, 832, 832, 849, 849, 870, 870, 915, 915, 919, 919, 970, 970, 972, 972, 1016, 1016, 1033, 1033, 1076, 1076, 1085, 1085, 1129, 1129, 1283, 1283, 1373, 1373, 1374, 1374, 1435, 1435, 1458, 1458, 1979, 1979, 2047, 2047, 3201, 3201, 3202, 3202, 3220, 3220, 3251, 3251, 3262, 3262]}, "dispersion_cm-1": {"(ζ, 0, 0)": {"ζ = 0": [0, 0, 0, 20, 34, 45, 48, 52, 56, 63, 69, 72, 77, 81, 89, 92, 119, "…", 3220, 3252, 3252, 3262, 3263], "ζ = 1/4*": [8, 21, 36, 39, 44, 46, 46, 53, 59, 64, 70, 73, 77, 81, 90, "…", 3220, 3252, 3252, 3262, 3262], "ζ = 1/2": [12, 32, 44, 45, 51, 52, 55, 59, 61, 62, 69, 74, 77, 82, 90, "…", 3220, 3251, 3252, 3262, 3262]}, "(0, ζ, 0)": {"ζ = 0": [0, 0, 0, 20, 34, 45, 50, 52, 56, 63, 69, 72, 76, 83, 89, 92, 119, "…", 3205, 3220, 3220, 3252, 3252, 3262, 3262], "ζ = 1/4*": [5, 10, 16, 20, 29, 43, 54, 54, 58, 62, 69, 71, 76, 81, 89, "…", 3205, 3220, 3220, 3252, 3252, 3262, 3262], "ζ = 1/2": [12, 12, 19, 19, 34, 34, 58, 58, 60, 60, 69, 69, 78, 78, 89, 89, 121, 121, 125, 125, 125, 125, 132, 132, 150, 150, 153, 153, 185, 185, "…", 3201, 3201, 3205, 3205, 3220, 3220, 3252, 3252, 3262, 3262]}, "(0, 0, ζ)": {"ζ = 0": [0, 0, 0, 20, 34, 45, 48, 52, 56, 63, 69, 72, 78, 81, 89, 92, 119, "…", 3222, 3252, 3252, 3262, 3263], "ζ = 1/4*": [13, 18, 22, 34, 34, 43, 45, 47, 57, 60, 71, 72, 73, 84, 90, "…", 3222, 3252, 3252, 3262, 3263], "ζ = 1/2": [19, 19, 29, 39, 42, 43, 46, 50, 57, 61, 64, 69, 75, 83, 86, "…", 3222, 3252, 3252, 3263, 3263]}}, "density_of_states": {"bin_width_cm-1": 200, "percent_of_modes": [29, 6, 12, 6, 14, 10, 6, 4, 0, 2, 2, 0, 0, 0, 0, 0, 10]}, "mean_frequency_cm-1": 899, "mean_frequency_by_element_cm-1": {"Re": 168, "H": 1657, "C": 811, "O": 468, "Br": 106}, "debye_temperature_of_the_mean_frequency_K": 1725, "widest_gap_cm-1": 1129, "branch_groups": [{"branches": 16, "range_cm-1": [0, 102], "kinetic_energy_percent": {"Br": 39, "C": 25, "Re": 18, "O": 14}}, {"branches": 8, "range_cm-1": [111, 133], "kinetic_energy_percent": {"O": 52, "Br": 29, "C": 12}}, {"branches": 4, "range_cm-1": [140, 161], "kinetic_energy_percent": {"C": 53, "O": 16, "Br": 15}}, {"branches": 2, "range_cm-1": [180, 186], "kinetic_energy_percent": {"Br": 79, "Re": 16}}, {"branches": 2, "range_cm-1": [215, 219], "kinetic_energy_percent": {"Br": 64, "Re": 28}}, {"branches": 2, "range_cm-1": [333, 337], "kinetic_energy_percent": {"C": 74, "Re": 14, "H": 11}}, {"branches": 2, "range_cm-1": [360, 364], "kinetic_energy_percent": {"C": 81, "H": 13}}, {"branches": 2, "range_cm-1": [402, 405], "kinetic_energy_percent": {"C": 76, "H": 12, "Re": 11}}, {"branches": 2, "range_cm-1": [451, 456], "kinetic_energy_percent": {"C": 76, "O": 20}}, {"branches": 2, "range_cm-1": [495, 500], "kinetic_energy_percent": {"C": 69, "O": 26}}, {"branches": 2, "range_cm-1": [508, 510], "kinetic_energy_percent": {"C": 54, "O": 43}}, {"branches": 2, "range_cm-1": [526, 528], "kinetic_energy_percent": {"O": 51, "C": 36, "Re": 13}}, {"branches": 2, "range_cm-1": [540, 551], "kinetic_energy_percent": {"C": 79, "O": 14}}, {"branches": 6, "range_cm-1": [600, 615], "kinetic_energy_percent": {"C": 85, "H": 10}}, {"branches": 2, "range_cm-1": [832, 834], "kinetic_energy_percent": {"C": 89, "H": 11}}, {"branches": 2, "range_cm-1": [849, 851], "kinetic_energy_percent": {"C": 88, "H": 12}}, {"branches": 2, "range_cm-1": [867, 872], "kinetic_energy_percent": {"H": 86, "C": 14}}, {"branches": 4, "range_cm-1": [914, 921], "kinetic_energy_percent": {"H": 84, "C": 16}}, {"branches": 4, "range_cm-1": [969, 974], "kinetic_energy_percent": {"H": 84, "C": 16}}, {"branches": 2, "range_cm-1": [1014, 1016], "kinetic_energy_percent": {"H": 63, "C": 37}}, {"branches": 2, "range_cm-1": [1033, 1034], "kinetic_energy_percent": {"H": 64, "C": 36}}, {"branches": 4, "range_cm-1": [1075, 1088], "kinetic_energy_percent": {"H": 80, "C": 20}}, {"branches": 2, "range_cm-1": [1128, 1130], "kinetic_energy_percent": {"C": 83, "H": 17}}, {"branches": 2, "range_cm-1": [1282, 1284], "kinetic_energy_percent": {"H": 77, "C": 23}}, {"branches": 4, "range_cm-1": [1373, 1375], "kinetic_energy_percent": {"C": 85, "H": 15}}, {"branches": 2, "range_cm-1": [1434, 1436], "kinetic_energy_percent": {"C": 61, "H": 39}}, {"branches": 2, "range_cm-1": [1458, 1460], "kinetic_energy_percent": {"C": 67, "H": 33}}, {"branches": 2, "range_cm-1": [1971, 1994], "kinetic_energy_percent": {"C": 60, "O": 40}}, {"branches": 2, "range_cm-1": [2036, 2071], "kinetic_energy_percent": {"C": 62, "O": 38}}, {"branches": 4, "range_cm-1": [3200, 3205], "kinetic_energy_percent": {"H": 91}}, {"branches": 2, "range_cm-1": [3220, 3222], "kinetic_energy_percent": {"H": 91}}, {"branches": 2, "range_cm-1": [3251, 3252], "kinetic_energy_percent": {"H": 92}}, {"branches": 2, "range_cm-1": [3262, 3263], "kinetic_energy_percent": {"H": 91}}], "zero_point_energy_meV_per_atom": 167.2, "vibrational_free_energy_meV_per_atom": {"50 K": 167, "100 K": 164, "200 K": 154, "298 K": 139, "600 K": 68, "1000 K": -68}, "vibrational_entropy_J_per_K_mol_atoms": {"50 K": 3.1, "100 K": 6.9, "200 K": 12.6, "298 K": 17.0, "600 K": 27.5, "1000 K": 37.4}, "isochoric_heat_capacity_J_per_K_mol_atoms": {"50 K": 4.2, "100 K": 6.7, "200 K": 9.8, "298 K": 12.4, "600 K": 17.7, "1000 K": 20.8}, "isochoric_specific_heat_at_298_K_J_per_g_K": 0.452, "mean_on_site_force_constant_N_per_m": {"Re": 614, "H": 230, "C": 747, "O": 571, "Br": 73}, "rms_displacement_along_one_axis_at_298_K_Å": null, "rms_displacement_along_one_axis_at_0_K_Å": null, "rms_displacement_by_axis_at_298_K_Å": null}, "ground_state": {"method": "r²SCAN+rVV10", "program": "dft", "energy_above_hull_meV_per_atom": 222, "magnetic_order": "none"}, "notes_on_the_results": {"notes": ["The mode of 19 cm⁻¹ at q = (1/2, 0, 1/2) is within the calculation's noise of zero, and so might be imaginary.", "The zone's boundary is listed only where a wave doubles the cell. The softest mode there has 38% of its kinetic energy on Re, 35% on Br and 22% on C, and moves the atoms mostly along b.", "A mode at Γ or on the zone's boundary is too soft, beside the calculation's noise, to be sure of its frequency or that it's real, so the displacements are unsettled and may be far off, and the sums at 50 to 200 K are less sure than the rest.", "The remaining notes are on the crystal's structure and ground state.", "Its volume ends 6% smaller than in the measured structure from which it began. The calculation leaves out thermal and zero-point expansion.", "In our tests on crystals of molecules, so narrow a gap in r²SCAN+rVV10 was typically 25 to 40% narrower than HSE06's."]}, "run_times": {"this_property": ["r²SCAN+rVV10 single point, 240 runs: from 11 s (34 atoms, 64 k-points) to 76 s (68 atoms, 32 k-points) on 16 vCPUs (Intel Xeon), summing to 2.4 h.", "r²SCAN DFPT permittivity and Born charges with their ground state (34 atoms, 40 k-points, further k-points of its own for the field's response): 34 s on 16 vCPUs (Intel Xeon).", "phonopy, phonon spectrum and thermal properties from given force constants (34 atoms): 11 s on 4 vCPUs (AMD EPYC).", "phonopy, phonon density of states from given force constants (34 atoms): 6 s on 4 vCPUs (AMD EPYC).", "phonopy, phonon dispersion from given force constants (34 atoms): 3 s on 4 vCPUs (AMD EPYC).", "Together these used 38 vCPU-hours."]}}